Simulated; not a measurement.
{"formula": "K3CrPu2Se6", "space_group": "C2/m", "property": "band gap", "method": {"name": "HSE06, without phonons or spin–orbit coupling", "program": "dft", "known_error": "We have no test on such magnets, and in our tests on four magnetic dioxides of actinides HSE06 missed the measured gap by 0.3 eV on average."}, "notes": ["The least direct gap is taken within one spin.", "HSE06's band edges were sought on its k-mesh, at points where the ground state's bands lie at or near their edges, and where its own levels pointed to a narrower gap. So a place that symmetry doesn't fix is usually taken from those bands, and is only rough.", "HSE06 can open a false gap in a magnetic chalcogenide, pnictide or intermetallic compound of V, Cr, Fe, Co or Ni that is really a metal, or make a real gap far too wide: in one of our tests three times the measured one.", "HSE06 with spin–orbit coupling isn't set up here for magnets.", "Spin–orbit coupling, which is left out, splits a partly filled f shell, and may change this gap markedly.", "Coordinates of k are in the reciprocal axes of the conventional cell.", "The remaining notes are on the crystal's structure and ground state.", "A partly filled 5f shell has several states in r²SCAN, and a calculation can end in one that is up to 0.1 eV per atom above the lowest, with another gap and another ranking of the magnetic orders.", "r²SCAN puts the filled 5f levels of plutonium too high and the empty ones too low, so the real gap may be much wider than r²SCAN's.", "r²SCAN+rVV10 can choose the wrong magnetic order, or give one to a crystal that really has none."], "caution": "The crystal's structure or ground state is in some doubt; see the notes after the results.", "values": {"band_gap_eV": 1.24, "gap_type": "indirect", "valence_top_at": "Γ", "conduction_bottom_at": "near k = (0.53, 0, −0.41)", "least_direct_gap_eV": 1.45, "least_direct_gap_at": "Γ", "band_gap_with_spin_orbit_eV": null}, "structure": {"cell": {"a": 7.119, "b": 12.531, "c": 7.873, "beta": 107.98}, "sites": [["K", "2a", 0, 0, 0], ["K", "4g", 0, 0.3268, 0], ["Cr", "2d", 0, 0.5, 0.5], ["Pu", "4h", 0, 0.1651, 0.5], ["Se", "4i", 0.2621, 0, 0.7033], ["Se", "8j", 0.2186, 0.3476, 0.6987]], "relaxed_in": "r²SCAN+rVV10", "starting_structure": "a calculated one from the Alexandria database"}, "ground_state": {"method": "r²SCAN+rVV10", "program": "dft", "energy_above_hull_meV_per_atom": 49, "band_gap_eV": 0.35, "magnetic_order": "ferromagnetic"}, "notes_on_the_results": {"notes": ["Both edges belong to the majority spin.", "The remaining notes are on the crystal's structure and ground state.", "The ground state's moments on plutonium are the spins alone, without the orbital moments that spin–orbit coupling brings. The real moments on plutonium, and their order, may be quite different, or they may vanish.", "A further run with spin–orbit coupling ended with markedly other moments than the ground state's, which may or may not be the coupling's doing."]}, "run_times": {"this_property": ["HSE06 single point with band energies, 2 runs (12 atoms, 3×3×3 k-mesh, bands at 8 k-points, spin-polarised): 13 to 18 min each on 16 vCPUs (Intel Xeon).", "PBEsol+U single point, 6 runs (12 atoms, 8 k-points, spin-polarised): 18 to 30 s each on 4 vCPUs (Intel Xeon), summing to 2.3 min.", "PBEsol+U search for the lowest filling of the orbitals (12 atoms, 8 k-points, spin-polarised, light settings): 12 min on 4 vCPUs (Intel Xeon).", "Together these used 8.9 vCPU-hours."]}}